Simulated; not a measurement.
{"formula": "CrGaAl", "space_group": "P4_2/mmc", "property": "altermagnetism and spin splitting", "method": {"name": "r²SCAN", "program": "dft", "known_error": "Its classing of a given order agreed with a second analysis for all 137 antiferromagnets in our tests, so it is as sure as the calculated order and structure."}, "notes": ["The remaining notes are on the crystal's structure and ground state.", "r²SCAN puts the magnetic metals Cr, Fe and Co too low in energy beside many of their compounds, so one that has been made can seem unstable, most of all where that element is among its competing phases.", "r²SCAN can give a metal moments that are too large, or that the real one lacks, and can choose the wrong order.", "r²SCAN's large moments on Cr made several metals' volumes over 5% too large in our tests."], "values": {"is_altermagnet": false, "largest_spin_moment_within_a_sphere_μB": 2.59}, "structure": {"cell": {"a": 4.391, "c": 5.343}, "sites": [["Cr", "2e", 0, 0, 0.25], ["Ga", "2c", 0, 0.5, 0], ["Al", "2d", 0, 0.5, 0.5]], "relaxed_in": "r²SCAN", "starting_structure": "a calculated one from the Alexandria database"}, "ground_state": {"method": "r²SCAN", "program": "dft", "energy_above_hull_meV_per_atom": 111, "magnetic_order": "antiferromagnetic"}, "notes_on_the_results": {"notes": ["In the calculated order, spins are opposed in all of the Cr–Cr pairs at 2.67 Å. The real crystal's pattern can be another.", "It isn't an altermagnet, since an inversion takes one spin's atoms to the other's, which makes the two spins' bands the same at every k-point. None of the orders that were searched is one."]}}